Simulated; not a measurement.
{"formula": "Tb3ONSe2", "space_group": "C2/m", "property": "point defect", "of": {"defect": "N vacancy"}, "method": {"name": "DD-RSH-CAM supercell at one k-point, with the atoms held where r²SCAN left them after a search in PBEsol, and corrected for its size", "program": "VASP 6.6.1, with our DFT code for the band gap and the permittivities, and pydefect 0.10.1 for the correction", "known_error": "Seven anion vacancies' levels were 0.2 eV from measured ones on average."}, "notes": ["Charges from +3 to +1 were calculated, in a supercell of 56 atoms whose images lie 9.7 Å apart. There, at one mean-value k-point, away from Γ, VASP relaxed six defect structures with PBEsol, and then, with r²SCAN, the best at each charge that the defect held. A relaxation stops, often at its first step in the second functional, once it is predicted to gain under 4 meV more in the first or 8 meV in the second, and that gain is counted. One that runs out of steps may have up to 50 meV left. The size correction (after Kumagai and Oba) uses a static permittivity of 13.0 to 16.6 by axis.", "In our tests on nine oxides of Zn, Cd or main-group metals, DD-RSH-CAM's gap was always wider than the measured one, by 0.7 eV on average. So this gap may be too wide, and levels may lie nearer one edge or both than is given.", "The remaining notes are on the crystal's structure and ground state.", "Tb is calculated as trivalent, with its 4f electrons held in the core, so their moment and levels are left out. Its PAW file is pslibrary's, regenerated with an added f projector that was set by agreement with VASP.", "Tb's filled 4f level can really lie above the anions' bands, and narrow the gap greatly.", "The gap in r²SCAN is usually too narrow, unless a real 4f level lies inside it."], "caution": "Some of these results are doubtful; see the notes after them.", "structure": {"cell": {"a": 15.548, "b": 3.914, "c": 9.753, "beta": 98.17}, "sites": [["Tb", "4i", 0.0476, 0, 0.2586], ["Tb", "4i", 0.1943, 0, 0.675], ["Tb", "4i", 0.3926, 0, 0.0555], ["O", "4i", 0.4627, 0, 0.8623], ["N", "4i", 0.0952, 0, 0.811], ["Se", "4i", 0.2141, 0, 0.1497], ["Se", "4i", 0.3702, 0, 0.5289]], "relaxed_in": "r²SCAN", "starting_structure": "a calculated one from the Materials Project"}, "values": {"host_band_gap_eV": 3.29, "stable_charges": [3, 2, 1, 0], "further_charges_may_be_stable": true, "transition_levels": [{"charges": "+3/+2", "above_valence_band_eV": 1.39, "below_conduction_band_eV": 1.89}, {"charges": "+2/+1", "above_valence_band_eV": 2.03, "below_conduction_band_eV": 1.26}, {"charges": "+1/0", "above_valence_band_eV": null, "below_conduction_band_eV": null}]}, "ground_state": {"method": "r²SCAN", "program": "our DFT code", "energy_above_hull_meV_per_atom": 2, "magnetic_order_without_4f_moments": "none"}, "notes_on_the_results": {"notes": ["VASP then ran DD-RSH-CAM on three of the defect's structures and on the perfect cell, with the atoms held. Those are the states that were stable in r²SCAN or might become so, and the hybrid hasn't tested any other charge. The valence-band top is the perfect cell's highest level, moved by r²SCAN's step from its k-point to the true top, and the gap of 3.3 eV is DD-RSH-CAM's by our DFT code. The 4f electrons of Tb are held in the core, so any band edge, level or trapping that they would bring is left out. DD-RSH-CAM's share of exact exchange falls from 100% at short range to 16% at long range, which is the inverse of the crystal's electronic permittivity, and is half way between at 0.4 Å.", "As the Fermi level rises through the gap, the defect's charge goes from +3 to +2, then +1, then 0. (+3/+2) lies 1.39 eV above the valence-band top and 1.89 eV below the conduction-band bottom. (+2/+1) lies 2.03 eV above the valence-band top and 1.26 eV below the conduction-band bottom. (+1/0) isn't settled: at a charge of 0, its electron might trap itself in so polar a crystal, and no distortion that would trap it was calculated. It isn't known whether the defect can turn negative.", "Counting from the valence-band top, the study from r²SCAN's energies, in HSE06's gap of 2.9 eV, has (+3/+2) at 1.02 eV; (+2/+1) at 1.76 eV; (+1/0) not settled. That puts (+3/+2) 1.92 eV and (+2/+1) 1.17 eV below HSE06's conduction-band bottom.", "At a charge of +3, its 4 nearest Tb (at first 2.17 to 2.34 Å away) move by 0.3 to 0.7 Å outwards. At a charge of +2, with one unpaired electron and 82% of the atoms' spin on four Tb, its 4 nearest Tb (at first 2.17 to 2.34 Å away) move by 0.2 to 0.5 Å outwards. At a charge of +1, its 4 nearest Tb (at first 2.17 to 2.34 Å away) move by 0.1 to 0.3 Å outwards."]}, "run_times": {"this_property": ["Our DFT code, r²SCAN DFPT permittivity and Born charges with their ground state (14 atoms, 60 k-points, 768-point k-mesh for the field's response in a reduced basis): 12 min on 16 vCPUs (AMD EPYC).", "Our DFT code, RPA@r²SCAN dielectric matrix at one q-point with its ground state (14 atoms, 3 k-points, 1,225 empty bands, 150 eV screening cutoff): 38 s on 16 vCPUs (Intel Xeon).", "Our DFT code, DD-RSH-CAM single point (14 atoms, 36 k-points): 2.4 min on 16 vCPUs (Intel Xeon).", "Our DFT code, DD-RSH-CAM's screened stand-in single point with band energies (14 atoms, 36 k-points, bands at 2 k-points): 3.1 min on 16 vCPUs (Intel Xeon).", "Our DFT code, r²SCAN single point (14 atoms, 36 k-points): 11 s on 4 vCPUs (AMD EPYC).", "Our DFT code, HSE06 single point with band energies (14 atoms, 36 k-points, bands at 2 k-points): 2.6 min on 16 vCPUs (AMD EPYC).", "Our DFT code, r²SCAN single point with band energies (14 atoms, 81 k-points, bands at 4 k-points): 24 s on 4 vCPUs (AMD EPYC).", "Our DFT code, r²SCAN DFPT Γ-point phonons, permittivity and Born charges with their ground state (14 atoms, 60 k-points, 768-point k-mesh for the field's response in a reduced basis): 24 min on 16 vCPUs (AMD EPYC).", "pydefect, finite-size charge corrections, 12 runs: 2 to 3 s each on 4 vCPUs, summing to 30 s.", "Its runs, timed or not, include those on the perfect crystal, and the semilocal search for the defect's structures."]}}